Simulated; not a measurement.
{"step": "CH3CH2CH2C* → CH3CH2CHC* + H*", "face": "Ru(0001)", "about": "Part of a network of reactions for the thermal atomic layer deposition of Ru on itself. The slab was cut from the crystal at rev-vdW-DF2's lattice (a = 2.711, c = 4.276 Å), and is 6.4 Å thick, with its lowest 50% of atoms held. In rev-vdW-DF2's tests of this slab with Cl, CO and an adatom, a finer k-mesh than the energies' moved an energy of adsorption by up to 0.01 eV (0.5%), a wider cell (where the site was the same) by 0.01 eV (0.6%), and more held layers by 0.07 eV (3.3%), where the percentages are of those energies' mean size.", "method": "Plane-wave PAW DFT in our DFT code. rev-vdW-DF2 made the structures and vibrations, from starts that learned potentials proposed, and r²SCAN+rVV10, optB88-vdW and RPBE are single points on those structures. optB88-vdW is close kin to rev-vdW-DF2, so their agreement shows little, and RPBE has no dispersion, so it binds large fragments too weakly. A star marks what is adsorbed. Each fragment is alone in its cell on a clean face, where a film that grows is crowded and rough. Energies are electronic, with no zero-point energy unless they say so. The slab is Ru64, with its lowest 32 atoms held, in a cell of 1.02 nm² by 25 Å, with a dipole correction. Its k-mesh is 2×2 shifted for structures and 3×3 shifted for energies, which are extrapolated from a Gaussian smearing of 0.2 eV. Each energy had a search for lower electronic states. rev-vdW-DF2's also tested for a magnet, and the other methods have spin only where it found one. Wavenumbers are with the slab held still, so by the reduced mass the stretch of a bond to one of its atoms is too low, by up to about half where that atom is much the lighter. Reactants and products are each at their lowest found, and apart, from runs that aren't among those timed here. Atoms count as bonded within 1.22 times the sum of their covalent radii plus 0.1 Å, and hollows of different stacking aren't told apart.", "search": "The learned potential PET-MAD began 18 scans and 40 guesses with the bonds half made, and refined the lowest, which it also tried at 24 other places. Another learned potential climbed from 32 copies of the lowest tops. DFT tried 3 of the lowest paths, and a lower one may exist. Moves between sites and conformers are taken to be faster than the step. One calculator jumped between all these structures, which is the likely cause of any warning on its trajectory's energy.", "known_errors": ["Against 15 barriers of small molecules on Ru, Rh, Ir and NiAl, derived from measurements (three are those of functionals that match molecular beams, one of them RPBE), the mean absolute error was 0.41 eV (46% of the mean size) in rev-vdW-DF2, 0.50 (55%) in r²SCAN+rVV10, 0.35 (39%) in optB88-vdW and 0.16 (18%) in RPBE. On average rev-vdW-DF2 put the 7 from the gas 0.56 eV (77%) too low, the 5 splittings on the surface 0.29 eV (31%) too low and the 3 recombinations 0.28 eV (22%) too high. In rev-vdW-DF2, 29 differences between them of over 0.2 eV (0.87 on average) were 58% off, and 86% had the right sign. So rev-vdW-DF2 missed our pass mark (0.2 eV and 25%, with differences under 50% off and 85% right in sign). RPBE met it. Trends between faces are barely tested. No measured case had a halogen, a precursor or a large ligand, or was on Mo or a silicide.", "A random 162 steps were searched again on PET-MAD alone, about three times as hard and from another seed. In rev-vdW-DF2 its top was over 0.1 eV lower (about 14% of a typical barrier) in 24, and that much higher in 11. Only 10 of the lower ones were converged saddles that lead to the products, and those were at most 0.5 eV lower.", "As a test of the program alone, VASP made r²SCAN+rVV10 single points on the same structures for 1099 steps of smaller fragments without spin. Its barriers differed from our DFT code's by a mean 0.004 eV (0.6% of their mean size), and by at most 0.03."], "outcome": "The top is a saddle that was converged on DFT's forces, with a negative curvature along its mode. DFT relaxations from its two sides gave the structures before and after it. Those could stop at 0.05 eV/Å, so either may be a shelf and no true minimum.", "top_above_the_reactants_eV": {"rev-vdW-DF2": 0.32, "r²SCAN+rVV10": 0.29, "optB88-vdW": 0.42, "RPBE": 0.43, "range": "0.14 eV, 38% of their mean size (0.13 eV without RPBE)"}, "reaction_energy_eV": {"rev-vdW-DF2": -0.26, "r²SCAN+rVV10": -0.34, "optB88-vdW": -0.17, "RPBE": -0.08, "range": "0.26 eV, 122% of their mean size (0.17 eV without RPBE)", "signs": "agree"}, "rates": {"about": "By transition-state theory, at kT/h over the highest in free energy of the top and the two sides, with no tunnelling, diffusion or count of equivalent paths. Where two fragments meet, a constant is per site, and is to be multiplied by both coverages. The adsorbate's atoms vibrate harmonically on a rigid slab, with imaginary modes and those under 50 cm⁻¹ raised to that, which understates the entropy of what is loosely bound.", "°C": [200, 300, 400], "forward": {"rev-vdW-DF2_zero_point_change_to_the_top_eV": -0.13, "rev-vdW-DF2_prefactor_over_the_top_at_300_°C_per_s": "5.8e+12", "log10_rate_constant_per_s": {"rev-vdW-DF2": [10.7, 11.1, 11.4], "r²SCAN+rVV10": [11.0, 11.4, 11.6], "optB88-vdW": [9.6, 10.2, 10.6], "RPBE": [9.5, 10.2, 10.6], "range": [1.5, 1.2, 1.0], "range_without_RPBE": [1.4, 1.2, 1.0]}}, "backward": {"rev-vdW-DF2_zero_point_change_to_the_top_eV": 0.01, "rev-vdW-DF2_prefactor_over_the_top_at_300_°C_per_s": "1.3e+13", "log10_rate_constant_per_s": {"rev-vdW-DF2": [6.7, 7.9, 8.7], "r²SCAN+rVV10": [6.3, 7.5, 8.4], "optB88-vdW": [6.7, 7.8, 8.7], "RPBE": [7.5, 8.6, 9.3], "range": [1.2, 1.1, 0.9], "range_without_RPBE": [0.4, 0.4, 0.3]}}}, "in_rev-vdW-DF2": {"apart": {"CH3CH2CH2C*": "C to 3 Ru", "CH3CH2CHC*": "C to 3 Ru; C to 1 Ru", "H*": "H to 3 Ru"}, "along_the_path": {"before": {"eV_against_the_top_on_the_structures_mesh": -0.18, "parting_C2–H4_Å": 1.18, "bonded": "C to 3 Ru; C to 1 Ru; H to 1 Ru"}, "top": {"eV_against_the_top_on_the_structures_mesh": 0.0, "parting_C2–H4_Å": 1.6, "bonded": "C to 3 Ru; C to 1 Ru; H to 1 Ru"}, "after": {"eV_against_the_top_on_the_structures_mesh": -0.47, "parting_C2–H4_Å": 2.6, "bonded": "C to 3 Ru; C to 1 Ru; H to 3 Ru"}}, "at_the_top": {"bonds_to_the_slab_Å": {"C1–Ru(s)": [2.0, 2.01, 2.07], "C2–Ru(s)": [2.31], "H4–Ru(s)": [1.68]}, "own_bonds_Å": {"C1–C2": 1.44, "C2–C5": 1.52, "C5–C8": 1.52}, "bader_charge_e": -0.48, "bader_charges_e": {"C1": -0.51, "C2": -0.05, "C5": 0.06, "C8": 0.03}, "work_function_eV": {"clean": 5.3, "with_it": 4.63}, "d_band_centre_of_the_bonded_atoms_when_clean_eV": -1.46, "largest_move_of_a_slab_atom_Å": 0.13, "wavenumbers_cm-1": "808i 54 66 114 206 232 273 339 448 473 536 601 756 866 987 1023 1061 1077 1181 1221 1265 1320 1364 1398 1440 1442 1796 2853 2921 2926 2976 2987 3018", "structure_Å": "C1 0.00 0.00 1.26; C2 0.01 1.00 2.29; H3 -0.94 1.13 2.83; H4 -0.16 2.44 1.61; C5 1.23 1.26 3.15; H6 1.28 0.43 3.89; H7 2.14 1.15 2.53; C8 1.22 2.61 3.86; H9 1.25 3.43 3.13; H10 0.32 2.73 4.47; H11 2.10 2.71 4.51; Ru(s) 1.42 -0.76 0.07; Ru(s) -0.02 1.71 0.10; Ru(s) -1.45 -0.75 0.08"}}, "run_times": ["a search for a fragment's poses with the learned potential PET-MAD (75 atoms): 192 s on 16 vCPUs (AMD EPYC).", "a search for a step's saddles with the learned potential PET-MAD (75 atoms): 316 s on 16 vCPUs (AMD EPYC).", "rev-vdW-DF2 search for a saddle and its ends in our DFT code, with the learned potential PET-MAD choosing the steps (75 atoms): 444 s on 16 vCPUs (AMD EPYC).", "rev-vdW-DF2 relaxation of a slab in our DFT code (64 atoms): 29 s on 16 vCPUs (AMD EPYC).", "rev-vdW-DF2 single point on a slab in our DFT code, with a search for lower electronic states, 3 runs (64 to 75 atoms): 18 to 319 s each on 16 vCPUs (AMD EPYC).", "r²SCAN+rVV10 single point on a slab in our DFT code, with a search for lower electronic states, 2 runs (64 to 75 atoms): 115 to 130 s each on 16 vCPUs (AMD EPYC).", "optB88-vdW single point on a slab in our DFT code, with a search for lower electronic states, 2 runs (64 to 75 atoms): 35 to 64 s each on 16 vCPUs (AMD EPYC).", "RPBE single point on a slab in our DFT code, with a search for lower electronic states, 2 runs (64 to 75 atoms): 31 to 36 s each on 16 vCPUs (AMD EPYC).", "searches for saddles and their ends with a learned potential, and not DFT (75 atoms): 17 s on one shared H100.", "rev-vdW-DF2 force constants of an adsorbate by finite differences in our DFT code, 2 runs (75 atoms): 425 to 536 s each on 16 vCPUs (AMD EPYC)."]}